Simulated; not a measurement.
{"formula": "SrLa7Cu4Sn4O24", "space_group": "Pm", "property": "magnetic moments under pressure", "method": {"name": "r²SCAN, from cells of slightly less and more volume with the shape and atoms relaxed, at 0 K", "program": "dft", "known_error": "In our tests of r²SCAN on three strongly magnetic metals, the net moment's fall with pressure was within 12% of the measured one in two of them, but three times too small in YFe₂, and in 29 crystals whose d ln m/d ln V was 1 or more, another meta-GGA found no magnetic order in half, and typically differed by a factor of two in the rest."}, "notes": ["The values leave out spin–orbit coupling.", "The remaining notes are on the crystal's structure and ground state.", "Without a U, r²SCAN can turn an insulating oxide or halide with moments into a metal.", "r²SCAN can give a metal moments that are too large, or that the real one lacks, and can choose the wrong order."], "caution": "Some of these results are doubtful; see the notes after them.", "structure": {"cell": {"a": 7.818, "b": 7.821, "c": 8.425, "beta": 91.08}, "sites": [["Sr", "1a", -0.0016, 0, 0.0006], ["La", "1a", 0.0039, 0, 0.4399], ["La", "1a", 0.49, 0, 0.4325], ["La", "1a", 0.5081, 0, 0.9926], ["La", "1b", 0.4468, 0.5, 0.02], ["La", "1b", 0.4472, 0.5, 0.4686], ["La", "1b", 0.9392, 0.5, 0.475], ["La", "1b", 0.9562, 0.5, 0.0337], ["Cu", "2c", 0.2242, 0.2493, 0.2311], ["Cu", "2c", 0.7245, 0.2497, 0.2322], ["Sn", "2c", 0.2224, 0.2489, 0.7341], ["Sn", "2c", 0.7246, 0.2497, 0.7344], ["O", "1a", 0.2069, 0, 0.2227], ["O", "1a", 0.258, 0, 0.8107], ["O", "1a", 0.6477, 0, 0.7], ["O", "1a", 0.7477, 0, 0.2631], ["O", "1b", 0.1934, 0.5, 0.6523], ["O", "1b", 0.2496, 0.5, 0.2509], ["O", "1b", 0.6975, 0.5, 0.2095], ["O", "1b", 0.803, 0.5, 0.7655], ["O", "2c", 0.1765, 0.3048, 0.9648], ["O", "2c", 0.2764, 0.2024, 0.5018], ["O", "2c", 0.4742, 0.2237, 0.1977], ["O", "2c", 0.4746, 0.3037, 0.7915], ["O", "2c", 0.6778, 0.2961, 0.4971], ["O", "2c", 0.761, 0.211, 0.9716], ["O", "2c", 0.9721, 0.2017, 0.6655], ["O", "2c", 0.9744, 0.2785, 0.2698]], "relaxed_in": "r²SCAN", "starting_structure": "a calculated one from the Materials Project"}, "values": {"log_moment_slope_with_log_volume": 0.19, "hydrostatic_bulk_modulus_GPa": 144}, "ground_state": {"method": "r²SCAN", "program": "dft", "energy_above_hull_meV_per_atom": 27, "magnetic_order": "antiferromagnetic"}, "notes_on_the_results": {"notes": ["With 2% less and more volume (steps of 0.02 in ln V), and the shape and atoms relaxed, in the same magnetic order, the pressure changes by +3.02 and −2.75 GPa, which is a bulk modulus of 144 GPa. Each 1% of volume changes a by 0.27%, b by 0.23% and c by 0.50%, and the angles too.", "The integral of the spin density's size, which is 0.08 μB per atom, changes by −0.63% when squeezed and by +0.12% when stretched, so d ln m/d ln V is 0.19.", "Its elastic constants didn't settle whether the structure is mechanically stable, and these results are for it with its symmetry kept.", "The remaining notes are on the crystal's structure and ground state.", "The ground state's Fermi level lies about 0.2 eV below a gap of about 0.5 eV, with 1 hole between them for every 40 atoms."]}, "run_times": {"this_property": ["r²SCAN relaxation in a fixed cell, 7 runs (40 atoms, 200 k-points, spin-polarised): from 7.3 min (4 steps) to 20 min (5 steps) on 16 vCPUs, summing to 98 min."]}}